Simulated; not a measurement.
{"formula": "ZrIrSi", "space_group": "Pnma", "property": "electron–phonon coupling and superconductivity", "method": {"name": "Harmonic phonons and their coupling to the electrons by linear response in PBEsol, with spin–orbit coupling, and then the isotropic Eliashberg equations, with an assumed μ* of 0.13, the conventional value (arXiv:cond-mat/9604124), which we take at the phonons' root mean square energy", "program": "dft", "known_error": "In our tests on 11 heavy superconductors it gave 0.4 to 3.4 times the measured transition temperatures, and typically 0.8 times."}, "notes": ["The mesh of phonons stands for a supercell 12 Å wide. The electrons' smearing of 0.4 eV, with which the phonons were calculated, can hide a weak charge-density wave. For the sums over the Fermi surface, the phonons and their coupling were interpolated onto a much denser mesh.", "Our own script gets the gap at 0 K, which is Δ and not 2Δ, from the isotropic transition by Mitrović's fit, the coherence length from that gap, and the penetration depth from λ and the plasma energy, as means over directions for a crystal without defects.", "It's in PBEsol since we don't run r²SCAN's linear response with spin–orbit coupling."], "caution": "Some of these results are doubtful; see the notes after them.", "values": {"electron_phonon_coupling_lambda": 0.56, "lambda_by_the_element_that_moves": {"Zr": 0.18, "Ir": 0.28, "Si": 0.1}, "three_lowest_branches_share_of_lambda_percent": 18, "most_strongly_coupled_share_of_the_zone_that_gives_half_of_lambda_percent": 46, "superconducting_temperature_K": 2.2, "superconducting_temperature_at_other_mu_star_K": {"0.10": 3.4, "0.16": 1.3}, "superconducting_temperature_anisotropic_K": 2.3, "superconducting_temperature_by_mcmillans_formula_K": 2.5, "superconducting_temperature_by_allen_and_dynes_formula_K": 2.5, "superconducting_gap_meV": 0.34, "gap_spread_percent": 28, "london_penetration_depth_nm": 91, "coherence_length_nm": 110, "sommerfeld_coefficient_with_phonon_enhancement_mJ_per_K2_per_mol_of_formula_units": 6.5, "states_of_both_spins_at_fermi_level_per_eV_per_atom": 0.59, "plasma_energy_eV": 2.7, "root_mean_square_fermi_speed_1e6_m_per_s": 0.27, "coupling_weighted_logarithmic_mean_phonon_energy_meV": 18, "coupling_weighted_root_mean_square_phonon_energy_meV": 23, "lambda_times_mean_square_phonon_energy_meV2": 280, "phonon_energy_below_which_half_of_lambda_lies_meV": 15, "highest_phonon_energy_meV": 52}, "measured": ["The measured superconducting critical temperature is 1.7 K, from the electrical resistivity, on a polycrystal (Panda et al., arXiv:1903.08581, 2019).", "Measured: superconducting temperature 2.04 K (C37 (Co2Si type))."], "structure": {"cell": {"a": 6.565, "b": 3.964, "c": 7.395}, "sites": [["Zr", "4c", 0.0169, 0.25, 0.1825], ["Ir", "4c", 0.1511, 0.25, 0.566], ["Si", "4c", 0.2795, 0.25, 0.8826]], "relaxed_in": "r²SCAN", "starting_structure": "a calculated one from the Materials Project"}, "ground_state": {"method": "r²SCAN", "program": "dft", "energy_above_hull_meV_per_atom": 0, "magnetic_order": "none"}, "notes_on_the_results": {"notes": ["The values aren't for the structure given, but for the one to which it relaxes again in PBEsol without spin–orbit coupling, where its volume is 1.6% smaller.", "The anisotropic transition temperature is from equations that let the gap vary over the Fermi surface, and follow the density of states away from the Fermi level. At a quarter of that temperature, the middle 90% of the states at the Fermi level have gaps of 0.32 to 0.41 meV, a spread of 28% of their mean.", "With an eighth of the points on the mesh for the Fermi surface, λ comes out within 1%, and the transition within 0.1 K. The full mesh's density of states is within 3% of the converged one. The phonons' own mesh wasn't refined. At q = (0, 0, 0.5), q = (0, 0.5, 0), q = (0, 0.5, 0.5), q = (0.5, 0, 0.5), q = (0.5, 0.5, 0) and q = (0.5, 0.5, 0.5) in the reciprocal axes of the cell that is given, where a distortion would double the primitive cell, the phonons are merely interpolated, so an instability there could be missed."]}, "run_times": {"this_property": ["PBEsol single point, 2 runs (12 atoms): 6 s (54 k-points) and 32 s (450 k-points) on 4 vCPUs (Intel Xeon).", "PBEsol relaxation (12 atoms, 224 k-points, 6 steps): 28 s on 4 vCPUs (Intel Xeon 6975P-C).", "PBEsol+SOC DFPT electron–phonon coupling with its ground state, Boltzmann resistivity and Eliashberg equations (12 atoms, 324 k-points, 12-point q-mesh, 6,144-point fine k- and q-mesh): 2.9 h on 60 vCPUs (Intel Xeon).", "Together these used 176 vCPU-hours."]}}